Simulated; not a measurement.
{"formula": "TiVGa2", "space_group": "P4/mmm", "property": "magnetic ground state among collinear orders", "method": {"name": "r²SCAN", "program": "dft", "known_error": "On metals of V to Ni other than oxides and halides in our tests, it told rightly whether a magnet has a net moment or is an antiferromagnet in 82 of 96, made strong magnets' net moments 14% too large on average, and gave moments to 13 of 22 that have no magnetic order. Its competing phases and elements may have used any of our builds. Put on one zero, their energies agreed within 0.13 meV per atom in nine of ten, but about one magnetic run in fifty ended in another state."}, "notes": ["The moments are spins alone, and a site's is that within a sphere whose radius is about 0.4 of its atom's shortest bond.", "Plain r²SCAN's moments in the antiferromagnetic metals that we tested were about right where the measured ones are large, but 1 to 2 μB too high where those are about 2 μB or less. Plain r²SCAN also gives moments, small or large, to many metals that have no magnetic order."], "caution": "Some of these results are doubtful; see the notes after them.", "structure": {"cell": {"a": 3.877, "c": 3.944}, "sites": [["Ti", "1a", 0, 0, 0], ["V", "1c", 0.5, 0.5, 0], ["Ga", "2e", 0, 0.5, 0.5]], "relaxed_in": "r²SCAN", "starting_structure": "a calculated one from the Alexandria database"}, "values": {"magnetic_order": "antiferromagnetic", "kind_of_order_is_decided_in_this_method": true, "net_moment_μB_per_formula_unit": 0.0, "site_moments_μB": {"Ti": [0.67, -0.67], "V": [1.36, -1.36]}, "list_of_orders": [{"order": "the ground state's order (spins opposed in all of the Ti–V pairs at 2.71 Å, none of the V–V pairs at 3.83 Å, all of the Ti–Ti pairs at 3.99 Å and all of the V–V pairs at 3.99 Å)", "energy_meV_per_magnetic_atom": -59}, {"order": "spins opposed in all of the V–V pairs at 3.83 Å and none at 3.99 Å (no moment on Ti and 1.0 μB on V)", "energy_meV_per_magnetic_atom": -7.2}, {"order": "parallel spins (0.2 μB on Ti and 0.7 μB on V)", "energy_meV_per_magnetic_atom": 0}]}, "ground_state": {"method": "r²SCAN", "program": "dft", "energy_above_hull_meV_per_atom": 3}, "notes_on_the_results": {"notes": ["By their coarse meshes of k-points, the list's energies can be several meV off.", "Spins are parallel out to 3.88 Å, and opposed in all of the V–V pairs at 3.94 Å and in none at 5.48 Å. The spins form alternating (001) layers, 3.9 Å apart.", "This is the lowest state found from eight collinear starts. The list's distances and energies, per V, are from rougher runs with fewer k-points, on the structure relaxed from parallel spins. With the two compared states relaxed and with the full k-points, this state lies 73 meV per V below parallel spins. The list leaves out further states, from +13.3 up."]}}